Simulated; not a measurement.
{"formula": "La5Ni2Si", "space_group": "I4/mcm", "property": "optical response and colour of a metal", "method": {"name": "r²SCAN", "program": "dft", "known_error": "In our tests on 21 metals, its reflectance near 633 nm missed the measured one by 4 percentage points in the median, but by 19 to 28 in copper, TiN and AuAl₂, and in an earlier test by 38 in VN."}, "notes": ["The spectrum is that of independent particles, without local fields or spin–orbit coupling. The free electrons' damping isn't calculated, but taken as 0.1 eV. The transitions between bands are smeared by 0.1 eV, and their lifetimes, which would smooth peaks and dips, are left out.", "A reflectance is a flat surface's at normal incidence, and the colour is that of its mirror reflection in daylight. They and ε are means over polarisations. The film is free-standing and has that mean ε, and the sunlight is AM1.5G. The sphere is far smaller than the wavelength, and a value for a range is a mean over photon energy.", "r²SCAN misplaces the f levels of La, so the transitions from or to them are unreliable.", "The lowest plasmon is taken as the first energy at which ε₁ rises through zero with an ε₂ under 2, or under 5 if that zero is sharp. The strongest peak of energy loss can lie far higher. Over 8 eV ε₁ often grazes zero, so the plasmon can be many eV wide, and another zero could have counted. Its energy hasn't been tested against measurement."], "structure": {"cell": {"a": 7.995, "c": 13.223}, "sites": [["La", "4c", 0, 0, 0], ["La", "16l", 0.1625, 0.6625, 0.1415], ["Ni", "8h", 0.3788, 0.8788, 0], ["Si", "4a", 0, 0, 0.25]], "relaxed_in": "r²SCAN", "starting_structure": "a calculated one from the Alexandria database"}, "values": {"unscreened_plasma_energy_of_free_electrons_eV": 2.39, "least_unscreened_plasma_energy_over_polarisations_eV": 1.6, "polarisation_of_plasmon_and_onset": "across c", "lowest_plasmon_eV": 11.94, "interband_onset_eV": null, "reflectance_percent": {"450 nm": 58, "550 nm": 59, "633 nm": 59, "650 nm": 59}, "permittivity_at_633_nm": {"ε1": -3.4, "ε2": 22}, "interband_ε2": {"0.5 eV": 98, "0.75 eV": 69, "1 eV": 47, "1.25 eV": 30, "1.5 eV": 22, "2 eV": 22, "3 eV": 12, "5 eV": 5.7}, "plasmonic_quality_−ε1/ε2_at_633_nm": 0.15, "colour_CIELAB": {"L*": 81, "a*": -1, "b*": 1, "C*": 1}, "sunlight_absorbed_by_an_opaque_piece_percent": 38, "daylight_through_a_10_nm_film_percent": 21, "width_of_hyperbolic_range_eV": 0.0, "absorption_of_a_small_sphere_in_water_um2_per_um3": {"400 to 700 nm": 16, "700 to 1350 nm": 5.1}, "mean_interband_ε2_from_800_to_2500_nm": 50}, "ground_state": {"method": "r²SCAN", "program": "dft", "energy_above_hull_meV_per_atom": 38, "magnetic_order": "none"}, "notes_on_the_results": {"notes": ["The free electrons' plasma energy is 2.39 eV (2.7 across c and 1.6 along c). The plasmon is given for light polarised across c, where the crystal conducts best. With the transitions between bands, the lowest plasmon lies at 11.94 eV, where that polarisation's ε₁ rises through zero and ε₂, with the free electrons' part, is 0.68.", "For light polarised across c, the ε₂ of the transitions between bands is already over 1 at 0.3 eV, the lowest energy that is looked at, so no onset is given. A clear window, in which it stays under 1 just above the plasmon, is looked for only where the plasmon lies under 5 eV.", "At 633 nm, depending on the polarisation, it reflects 59% across c and 57% along c, a contrast of 2 points.", "The absorption of a small sphere of it in water has no strong, clear peak between 0.5 and 5 eV, but rises to 93 μm² per μm³ by 5 eV. The sphere's plasmon needs ε₁ near −3.5 and a small ε₂.", "From 0.3 eV, the lowest energy that is looked at, to 0.87 eV, ε₁ is negative for one polarisation and positive for another, and that is the widest of several such stretches. But to count as hyperbolic it has to be larger in size than ε₂ in both, and no such range is 0.05 eV wide. Within that stretch it comes nearest at 0.60 eV, where ε is −16 + 88i across c and 14 + 80i along c."]}, "run_times": {"this_property": ["r²SCAN single point with independent-particle optics (16 atoms, 144 k-points, 36-point k-mesh for the optics, 352 bands, k·p interpolation between the k-points): 2.4 min on 4 vCPUs (AMD EPYC)."]}}